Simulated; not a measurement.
{"formula": "LaAu2GaAl", "space_group": "I-4m2", "property": "Bader charges", "method": {"name": "r²SCAN, with Bader's analysis of the density", "program": "our DFT code", "known_error": "In our tests on over 100 crystals, our DFT code's and VASP's mean charges of an element differed by 0.01 e in the median, and by about 0.3 e at most, in perchlorates, where our DFT code's match a calculation with all the electrons."}, "notes": ["A Bader charge is not an oxidation state: in a salt it's usually smaller, and in an alloy it also counts how the atoms share the space.", "Our own script averages the atoms' charges, and gives any maximum of the density on a bond between two like atoms of a non-metal or metalloid to those atoms.", "Electrons between the atoms, as in an electride, count as an atom's unless the density has a maximum there.", "The values leave out spin–orbit coupling."], "values": {"mean_charges_e": {"La": 1.67, "Au": -1.81, "Ga": 0.33, "Al": 1.62}, "mean_basin_volumes_Å3": {"La": 22.5, "Au": 28.9, "Ga": 15.8, "Al": 9.2}}, "structure": {"cell": {"a": 4.347, "c": 11.135}, "sites": [["La", "2a", 0, 0, 0], ["Au", "4e", 0, 0, 0.3758], ["Ga", "2c", 0, 0.5, 0.25], ["Al", "2d", 0, 0.5, 0.75]], "relaxed_in": "r²SCAN", "starting_structure": "a calculated one from the Alexandria database"}, "ground_state": {"method": "r²SCAN", "program": "our DFT code", "energy_above_hull_meV_per_atom": 32, "magnetic_order": "none"}, "notes_on_the_results": {"notes": ["The remaining notes are on the crystal's structure and ground state.", "The crystal lies 32 meV per atom above another structure of this formula, one from OQMD in space group P4/nmm."]}, "run_times": {"this_property": ["Our DFT code, r²SCAN single point with Bader charges (5 atoms, 864 k-points): 37 s on 4 vCPUs (Intel Xeon)."]}}